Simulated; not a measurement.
{"formula": "TaMoAu", "space_group": "P2_1/m", "property": "plasma frequency and Fermi velocity", "method": {"name": "r²SCAN", "program": "The DFT code and BoltzTraP2 26.3.1", "known_error": "In our tests on 28 metals, its plasma frequencies missed the measured ones by 13% in the median and were mostly too high, most of all in the magnets Fe and FeSn, at 1.7 and 2.6 times the measured."}, "notes": ["BoltzTraP2 interpolated the bands from 1410 irreducible k-points. The sums over the Fermi surface are at 300 K, without spin–orbit coupling. The plasma frequency is Drude's, unscreened. All electrons are taken to have one mean free path λ, which isn't calculated. Correlations that make electrons heavier are left out."], "values": {"plasma_frequency_eV": 3.03, "rms_fermi_velocity_1e5_m_per_s": 3.01, "resistivity_times_mean_free_path_1e-16_ohm_m2": 17.6, "lowest_plasma_frequency_eV": 2.57, "highest_plasma_frequency_eV": 3.32, "resistivity_times_mean_free_path_along_best_axis_1e-16_ohm_m2": 15.0, "resistivity_times_mean_free_path_along_worst_axis_1e-16_ohm_m2": 25.3}, "structure": {"cell": {"a": 3.308, "b": 3.311, "c": 9.253, "beta": 90.96}, "sites": [["Ta", "2e", 0.2378, 0.25, 0.2486], ["Mo", "2e", 0.2403, 0.25, 0.9175], ["Au", "2e", 0.2541, 0.25, 0.5867]], "relaxed_in": "r²SCAN", "starting_structure": "a calculated one from the Alexandria database"}, "ground_state": {"method": "r²SCAN", "program": "dft", "energy_above_hull_meV_per_atom": 66, "magnetic_order": "none"}, "notes_on_the_results": {"notes": ["The plasma frequency is 3.32 eV at 26° from the normal to the bc plane, 3.15 along b and 2.57 at 7° from [10−1], with a root mean square of 3.03. On their own k-mesh, these sums have 0.65 states per eV and atom at the Fermi level.", "The resistivity times λ is 15.0 × 10⁻¹⁶ Ω m² at 20° from the normal to the bc plane, 15.7 along b and 25.3 at 20° from c, with a harmonic mean of 17.6."]}, "run_times": {"this_property": ["r²SCAN single point with band energies (6 atoms, 432 k-points, bands at 200 k-points): 24 s on 4 vCPUs (Intel Xeon).", "r²SCAN single point with band energies, 4 runs (6 atoms, 432 k-points): from 6 s (bands at 320 k-points) to 34 s (bands at 533 k-points) on 16 vCPUs, summing to 67 s.", "BoltzTraP2, band interpolation and Boltzmann transport, 3 runs (6 atoms, 5 bands): from 4 s (200 irreducible k-points) to 13 s (1,410 irreducible k-points) on 4 vCPUs (AMD EPYC), summing to 23 s.", "Together these used 21 vCPU-minutes."]}}